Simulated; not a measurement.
{"formula": "Sr2Ti4O9F2", "space_group": "C2/m", "property": "refractive index and optical absorption", "method": {"name": "r²SCAN by independent particles, moved to HSE06's gap, without excitons, local fields, phonons or spin–orbit coupling", "program": "dft", "known_error": "In our tests on 54 crystals with direct gaps over 1.2 eV, it missed the refractive index measured below the gap by 3% on average, while Abbe numbers were about a quarter too high, and absorption near the edge was often only half the measured."}, "notes": ["The onsets share the error of HSE06's gap. In our tests on 35 oxides of early transition metals to which it gave over 4 eV, HSE06's gap was always wider than the measured one, mostly an edge of absorption, by 1.0 eV on average.", "Coordinates of k are in the reciprocal axes of the conventional cell.", "The remaining notes are on the crystal's structure and ground state.", "In a wide-gap oxide of Ti, V, Nb, Ta, Mo or W, the gap in r²SCAN is typically 0 to 15% below the measured edge of absorption, by our tests."], "values": {"refractive_index_at_long_wavelengths": 2.06, "electronic_permittivity": 4.23, "refractive_index_at_589_nm": 2.12, "refractive_index_at_589_nm_by_polarisation": {"perpendicular to the ab plane": 2.09, "along b": 2.11, "along a": 2.15}, "birefringence_at_long_wavelengths": 0.056, "birefringence_at_589_nm": 0.062, "abbe_number": 25, "onset_of_direct_absorption_at_1_per_μm_eV": 4.47, "onset_above_band_gap_eV": 0.23, "onset_of_direct_absorption_at_10_per_μm_eV": 4.99, "direct_absorption_at_589_nm_per_μm": 0, "efficiency_of_an_ideal_solar_cell_0.5_μm_thick_by_direct_absorption_percent": 0.0}, "structure": {"cell": {"a": 14.772, "b": 3.815, "c": 10.285, "beta": 133.86}, "sites": [["Sr", "4i", 0.4175, 0, 0.1476], ["Ti", "4i", 0.1168, 0, 0.544], ["Ti", "4i", 0.1624, 0, 0.2296], ["O", "2a", 0, 0, 0], ["O", "4i", 0.0639, 0, 0.6643], ["O", "4i", 0.1117, 0, 0.3421], ["O", "4i", 0.3042, 0, 0.7608], ["O", "4i", 0.3529, 0, 0.4364], ["F", "4i", 0.2084, 0, 0.0576]], "relaxed_in": "r²SCAN", "starting_structure": "a guess, made by putting other elements into another crystal's structure, and relaxing or resizing it with learned potentials"}, "ground_state": {"method": "r²SCAN", "program": "dft", "energy_above_hull_meV_per_atom": 2, "magnetic_order": "none"}, "notes_on_the_results": {"notes": ["Every transition is moved up by 1.20 eV, which makes the least direct gap 4.39 eV, as in HSE06. The band gap in HSE06 is 4.24 eV, and without phonons nothing is absorbed between the two.", "The transition across r²SCAN's least direct gap, at a point near k = (0.62, 0, −0.5), is weak: its Kane energy 2|p|²/m is 0.04 eV, as a mean over polarisations. The first transition at that point whose mean Kane energy is 1 eV or more lies 1.08 eV higher.", "Some polarisation reaches 1 per μm at 4.39 eV, and at 4.88 eV all of them do, a spread of 0.49 eV. The first polarisation lies along b and the last nearly perpendicular to the bc plane, 90° apart.", "Up to 11 eV, the mean ε₂, smoothed, has peaks of 6.1 at 5.7 eV and 6.1 at 8.2 eV."]}, "run_times": {"this_property": ["HSE06 single point with band energies (17 atoms, 24 k-points, bands at 2 k-points): 23 s on 16 vCPUs (AMD EPYC).", "r²SCAN single point with independent-particle optics, 2 runs (17 atoms, 81 k-points): 28 s (1 k-point for the optics, 56 empty bands) and 11 min (78 empty bands) on 4 vCPUs (AMD EPYC).", "Together these used 50 vCPU-minutes."]}}